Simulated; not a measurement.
{"formula": "Sr4SbPO", "space_group": "I4mm", "property": "Seebeck coefficient against doping and temperature", "of": {"carriers": "holes"}, "method": {"name": "Boltzmann equation at a constant relaxation time, on r²SCAN's bands with spin–orbit coupling and without rVV10", "program": "The DFT code and BoltzTraP2 26.3.1", "known_error": "In our only tests with gaps over 1 eV in r²SCAN, on three oxides and TiCoSb, whose gaps reach 2.2 eV, it fell short of all 14 measured coefficients, typically by a third. Our checks add no k-points between the lines that a note describes, so a value can occasionally be off by several times what they show, above all where many bands cross near an edge, as in a supercell."}, "notes": ["Each mass is that of one parabolic band with as many holes and the same conductivity or Seebeck coefficient.", "While one sign of carrier conducts, the coefficient depends on how the relaxation time changes with energy, and not on its length. The second set of values has scattering in proportion to the density of states, which in doped crystals missed measurements by more, nearly always falling short, and sometimes had the wrong sign.", "The highest power factor is sought among the dopings of 10¹⁷ to 10²¹ per cm³ that give the coefficient the carriers' own sign, and leave the Fermi level within 0.5 eV of the gap.", "Doping only moves the Fermi level in the static crystal's bands, which is crude at 10²¹ per cm³. Phonon drag and polarons are left out, and whether the crystal can be so doped or so heated isn't calculated.", "The remaining notes are on the crystal's structure and ground state.", "The gap in r²SCAN+rVV10 is typically 20 to 30% too narrow, by our tests.", "With spin–orbit coupling a gap in r²SCAN+rVV10 is usually too narrow, so it needn't be nearer the real one than the gap without."], "caution": "Some of these results are doubtful; see the notes after them.", "structure": {"cell": {"a": 4.847, "c": 16.954}, "sites": [["Sr", "2a", 0, 0, 0], ["Sr", "2a", 0, 0, 0.3536], ["Sr", "4b", 0, 0.5, 0.1599], ["Sb", "2a", 0, 0, 0.8045], ["P", "2a", 0, 0, 0.5336], ["O", "2a", 0, 0, 0.1452]], "relaxed_in": "r²SCAN+rVV10", "starting_structure": "a calculated one from the Open Quantum Materials Database"}, "values": {"net_doping_per_cm3": [1e+18, 1e+19, 1e+20, 1e+21], "seebeck_coefficient_microvolt_per_K": {"300 K": [486, 289, 109, 38], "600 K": [576, 379, 193, 72], "900 K": [641, 444, 254, 106]}, "seebeck_coefficient_with_scattering_by_density_of_states_microvolt_per_K": {"300 K": [456, 259, 71, 2], "600 K": [524, 326, 133, 6], "900 K": [571, 375, 181, 24]}, "seebeck_coefficient_by_axis_microvolt_per_K": {"a": {"300 K": [486, 289, 108, 37], "600 K": [575, 378, 191, 70], "900 K": [640, 442, 252, 104]}, "c": {"300 K": [550, 360, 214, 53], "600 K": [701, 503, 306, 109], "900 K": [742, 546, 347, 153]}}, "conductivity_over_relaxation_time_1e18_per_ohm_m_s": {"300 K": [0.052, 0.51, 4.4, 25], "600 K": [0.041, 0.4, 3.7, 23], "900 K": [0.032, 0.32, 3.0, 21]}, "conductivity_over_relaxation_time_by_axis_1e18_per_ohm_m_s": {"a": {"300 K": [0.078, 0.77, 6.6, 37], "600 K": [0.061, 0.6, 5.5, 34], "900 K": [0.047, 0.47, 4.4, 30]}, "c": {"300 K": [0.00058, 0.0058, 0.072, 2.1], "600 K": [0.0011, 0.011, 0.13, 2.0], "900 K": [0.0014, 0.015, 0.15, 1.8]}}, "undoped_seebeck_coefficient_microvolt_per_K": {"900 K": -313}, "undoped_seebeck_coefficient_with_scattering_by_density_of_states_microvolt_per_K": {"900 K": -694}, "undoped_seebeck_coefficient_by_axis_microvolt_per_K": {"a": {"900 K": -276}, "c": {"900 K": -773}}, "undoped_conductivity_over_relaxation_time_1e18_per_ohm_m_s": {"900 K": 0.001}, "undoped_conductivity_over_relaxation_time_by_axis_1e18_per_ohm_m_s": {"a": {"900 K": 0.0014}, "c": {"900 K": 0.00023}}, "undoped_carriers_of_each_sign_per_cm3": {"900 K": 9600000000000000.0}, "fermi_level_below_the_valence_band_top_eV": {"300 K": [-0.09, -0.03, 0.06, 0.27], "600 K": [-0.23, -0.11, 0.02, 0.25], "900 K": [-0.41, -0.23, -0.04, 0.22]}, "conductivity_mass_in_electron_masses": {"300 K": [0.54, 0.55, 0.64, 1.1], "600 K": [0.69, 0.7, 0.77, 1.2], "900 K": [0.88, 0.88, 0.94, 1.4]}, "seebeck_mass_in_electron_masses": {"300 K": [0.94, 0.93, 0.86, 1.3], "600 K": [0.95, 0.95, 0.97, 1.2], "900 K": [1.1, 1.1, 1.1, 1.3]}, "highest_power_factor_over_relaxation_time_1e10_W_per_m_K2_s": {"300 K": 6.0, "600 K": 15, "900 K": 25}, "doping_at_that_power_factor_per_cm3": {"300 K": 4e+19, "600 K": 3e+20, "900 K": 5e+20}, "seebeck_coefficient_at_that_power_factor_microvolt_per_K": {"300 K": 169, "600 K": 134, "900 K": 147}, "gap_of_these_bands_eV": 1.4}, "ground_state": {"method": "r²SCAN+rVV10", "program": "dft", "energy_above_hull_meV_per_atom": 2, "magnetic_order": "none"}, "notes_on_the_results": {"notes": ["The bands have a gap of 1.40 eV, against a gap of 1.52 eV without spin–orbit coupling.", "Within 0.3 eV of their top, the valence bands have maxima at Γ (one valley) and at Γ (one valley, 0.14 eV lower).", "The sums count the calculated bands' states within 1.2 eV of the band edges, with BoltzTraP2's limit on the Fermi function's argument (fd._FD_XMAX) set to 60. For the second set, our script finds the mean squared velocity at each energy in bins of 0.005 meV, on up to eight randomly shifted k-meshes.", "BoltzTraP2 interpolated the bands from 212 k-points that symmetry leaves distinct, and misses further points near the edges by about 1 meV. The crystal's lattice planes lie up to 8.5 Å apart, so each k-point near a band edge was put on a line of 12 across the zone, at right angles to those planes. As a check, the sums were repeated with lines of half as many, and with a Fourier series that is smoother from one line to the next, each time with other random shifts. That changes the given tables of Seebeck coefficients and conductivities by 2% or less, with a coefficient's size taken as at least 86 μV/K and at most 500.", "The undoped values hang on the gap, and the coefficient above all on the assumption that electrons and holes have the same relaxation time. At 900 K they hold only for a perfect crystal, since a real one's defects can outnumber so few carriers. At 300 and 600 K so few carriers cross the gap that they aren't given.", "The values without an axis are for grains of all orientations side by side. It can conduct under 5% as well along c as it does at best, so the coefficient there is of little use, and a few carriers of the other sign can set it."]}, "run_times": {"this_property": ["r²SCAN single point, 2 runs (7 atoms): 10 s (75 k-points) and 12 s (243 k-points) on 4 vCPUs (AMD EPYC).", "r²SCAN single point with band energies, 2 runs (7 atoms, 75 k-points): 9 s (bands at 6 k-points) and 13 s (bands at 39 k-points) on 4 vCPUs (AMD EPYC).", "r²SCAN+SOC single point with band energies, 3 runs (7 atoms, 75 k-points): from 10 s (bands at 30 k-points) to 17 s (bands at 55 k-points) on 16 vCPUs, summing to 39 s.", "r²SCAN+SOC single point with band energies (7 atoms, 75 k-points, bands at 117 k-points): 3.3 min on 4 vCPUs (Intel Xeon).", "BoltzTraP2, band interpolation and Boltzmann transport, 3 runs (7 atoms, 20 bands): from 19 s to 23 s (both of those: 212 irreducible k-points) on 4 vCPUs (AMD EPYC), summing to 63 s.", "BoltzTraP2, band interpolation and search for valleys (7 atoms, 20 bands, 101 irreducible k-points): 3 s on 4 vCPUs (AMD EPYC).", "Together these used 31 vCPU-minutes."]}}